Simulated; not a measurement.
{"formula": "WOCl4", "space_group": "I4", "property": "the optical frequencies, with the atoms that move in each", "method": {"name": "lattice dynamics at Γ, starting from the crystal as relaxed in HSE06", "program": "our DFT code", "run_in": "HSE06", "as_run": ["Our DFT code calculated the vibrations at Γ by perturbation theory in HSE06, for the relaxed crystal."], "in_general": "The harmonic frequencies at the zone centre of the primitive cell are calculated in the ground state's own method and magnetic order, for a metal or an insulator. They leave out the longitudinal shift, anharmonicity and the rest of the zone, so they can't show that a crystal is stable. Against 15 or more crystals' measurements, r²SCAN's and HSE06's highest frequency was typically 2 or 3% off, more if soft. Our DFT code gives the force constants, or VASP the forces on displaced atoms, from which our own scripts take them. The scripts impose the crystal's symmetry and the acoustic sum rule, and find the modes."}, "notes": ["Our DFT code calculated the vibrations at Γ by perturbation theory in HSE06, for the relaxed crystal."], "caution": "Some of these results are doubtful; see the notes after them.", "structure": {"cell": {"a": 9.478, "c": 3.988}, "sites": [["W", "2a", 0, 0, 0], ["O", "2a", 0, 0, 0.4277], ["Cl", "8c", 0.0541, 0.7679, 0.9151]], "relaxed_in": "HSE06", "starting_structure": "a measured one from the Crystallography Open Database"}, "values": {"lowest_optical_vibration_at_Γ_in_cm⁻¹": 25, "highest_vibration_at_Γ_without_the_longitudinal_shift_in_cm⁻¹": 891}, "notes_on_the_results": {"notes": ["Optical vibrations at Γ in cm⁻¹, each with the element that has the largest share of its kinetic energy: 25 (100% Cl), 100 (100% Cl), 118 (×2, 93% Cl), 136 (×2, 85% Cl), 174 (60% Cl), 212 (100% Cl), 328 (100% Cl), 340 (×2, 89% O), 371 (×2, 79% Cl), 403 (98% Cl), 891 (93% O). In a polar crystal these are the transverse frequencies.", "Each element's frequency in cm⁻¹, if one of its atoms moved in every primitive cell, all in step, with the other atoms held, as a root mean square over sites and directions: W 224, O 563 and Cl 227. That leaves out the forces between an atom and its own copies, the nearest 4.0 Å away, so an atom that moved alone could be far faster. The root mean square of all the frequencies at Γ, with the three acoustic ones as zero, is 309 cm⁻¹."], "on_the_method": {"caveats": ["Its layers, chains or molecules are all but unbound in this functional, so its volume probably depends on where the relaxation stopped."]}}, "run_times": {"this_calculation": ["Our DFT code, HSE06 DFPT Γ-point phonons with their ground state (6 atoms, 81 k-points): 7.5 min on 32 vCPUs (Intel Xeon)."]}}